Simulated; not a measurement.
{"formula": "Nb2FeP", "space_group": "P2_1/m", "property": "relaxed structure and formation energy", "method": {"name": "r²SCAN", "program": "dft", "known_error": "On magnetic metals in our tests, it missed measured formation enthalpies by 0.08 eV per atom and volumes by 2% on average. Its competing phases and elements may have used any of our builds. Put on one zero, their energies agreed within 0.13 meV per atom in nine of ten, but about one magnetic run in fifty ended in another state."}, "notes": ["A learned potential took the relaxation's first steps, and DFT finished it. No distortion of lower symmetry was looked for, except any that an order of spins or orbitals brings, so the crystal may be unstable against one.", "The hull is built from a list of measured and predicted phases of these elements, in the same method. Most of those were relaxed by a learned potential and then loosely by DFT, which in a few left the potential's cell as it was.", "In our tests the cohesive energies of 22 transition metals missed by 0.4 eV per atom on average, and a compound carries its elements' errors in proportion.", "The states at the Fermi level are averaged over about 0.1 eV.", "A label such as Nb1 counts that element's sites, in the structure's order.", "The formation energy is relative to bcc Nb, ferromagnetic bcc Fe and black P (measured enthalpies usually start from red P or else from white P, which lies higher).", "Our list of phases has no other structure of this formula, so none was compared.", "r²SCAN puts the magnetic metals Cr, Fe and Co too low in energy beside many of their compounds, so one that has been made can seem unstable, most of all where that element is among its competing phases. In our tests, the formation energies of CoSb, Co₂P, Zr₂Co, HfCo₂, FeGe, FeSi and Cr₃Si lay about 0.1 to 0.2 eV per atom above measured ones, but those of Pt's alloys with Cr or Fe (CrPt₃, FePt, FePt₃ and Fe₃Pt) lay about as far below.", "r²SCAN can give a metal moments that are too large, or that the real one lacks, and can choose the wrong order."], "structure": {"cell": {"a": 4.985, "b": 3.574, "c": 7.074, "beta": 110.75}, "sites": [["Nb", "2e", 0.2193, 0.25, 0.4284], ["Nb", "2e", 0.7217, 0.25, 0.9268], ["Fe", "2e", 0.1335, 0.25, 0.795], ["P", "2e", 0.6393, 0.25, 0.2889]], "relaxed_in": "r²SCAN", "before_relaxation": {"source": "a calculated one from the Alexandria database", "space_group": "P2_1/m", "cell": {"a": 4.979, "b": 3.582, "c": 7.058, "beta": 110.14}, "sites": [["Nb", "2e", 0.2171, 0.25, 0.426], ["Nb", "2e", 0.7274, 0.25, 0.9293], ["Fe", "2e", 0.147, 0.25, 0.8014], ["P", "2e", 0.6444, 0.25, 0.2901]]}}, "values": {"formation_energy_eV_per_atom": -0.581, "energy_above_hull_meV_per_atom": 117, "cohesive_energy_eV_per_atom": 5.81, "band_gap_eV": 0.0, "states_at_fermi_level_per_eV_per_atom": 0.45, "unenhanced_sommerfeld_coefficient_mJ_per_K2_per_mol_of_atoms": 1.05, "density_g_per_cm3": 7.68, "volume_Å3_per_atom": 14.73, "magnetic_order": "antiferromagnetic", "kind_of_order_is_decided_in_this_method": true, "net_moment_μB_per_formula_unit": 0.0, "dimensions_of_bonding": 3, "is_polar": false, "nearest_neighbours_Å": {"Fe–P": 2.3, "Nb–Fe": 2.54, "Nb–P": 2.59}, "neighbours": {"Nb1": "4 P (2 at 2.59, 1 at 2.61 and 1 at 2.70 Å), 3 Fe (2 at 2.61 and 1 at 2.77 Å) and 6 Nb (2 at 3.17, 2 at 3.18 and 2 at 3.25 Å)", "Nb2": "4 Fe (1 at 2.54, 2 at 2.56 and 1 at 2.74 Å), 3 P (2 at 2.61 and 1 at 2.73 Å) and 6 Nb (2 at 3.15, 2 at 3.18 and 2 at 3.28 Å)", "Fe": "2 P at 2.30 Å (102° apart) and 7 Nb at 2.54 to 2.77 Å", "P": "2 Fe at 2.30 Å (102° apart) and 7 Nb at 2.59 to 2.73 Å"}, "shortest_distances_of_other_pairs_Å": {"Fe–Fe": 3.57}, "lowest_mixture_of_other_formulas": [{"formula": "Nb2P", "space_group": "Pmma", "share_of_atoms": 0.75, "formation_energy_eV_per_atom": -0.931, "structure_is_from": "the Materials Project"}, {"formula": "Fe", "share_of_atoms": 0.25}], "energy_above_that_mixture_meV_per_atom": 117}, "notes_on_the_results": {"notes": ["Through its 4 P, Nb1 shares edges with 5 Nb, and corners with 14 Nb (Nb–P–Nb 75 to 150°). Through its 3 P, Nb2 shares edges with 3 Nb, and corners with 12 Nb (Nb–P–Nb 75 to 150°). That count leaves out Fe."]}, "run_times": {"relaxation_and_ground_state": ["The learned potential PET-OMat, first guess at the structure, which DFT may not use (8 atoms): 9 s on 4 vCPUs (AMD EPYC).", "r²SCAN single point, 6 runs (8 atoms): from 13 s (378 k-points, light settings) to 20 s (96 k-points, spin-polarised) on 4 vCPUs (AMD EPYC), summing to 92 s.", "r²SCAN single point, 26 runs: from 8 s (8 atoms, 378 k-points, spin-polarised, light settings) to 60 s (32 atoms, 108 k-points, spin-polarised, light settings) on 16 vCPUs (AMD EPYC), summing to 9.6 min.", "r²SCAN relaxation, 6 runs: from 12 s (8 atoms, 324 k-points, 6 steps) to 2.6 min (32 atoms, 100 k-points, spin-polarised, 7 steps) on 16 vCPUs (AMD EPYC), summing to 5.0 min.", "r²SCAN single point with band energies (16 atoms, 441 k-points, bands at 514 k-points, spin-polarised): 80 s on 16 vCPUs (AMD EPYC).", "Together these used 4.4 vCPU-hours."]}}